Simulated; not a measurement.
{"formula": "K2YBiTe4", "space_group": "P2/m", "property": "relaxed structure and formation energy", "method": {"name": "r²SCAN+rVV10", "program": "dft"}, "notes": ["A learned potential took the relaxation's first steps, and DFT finished it. No distortion of lower symmetry was looked for, except any that an order of spins or orbitals brings, so the crystal may be unstable against one.", "The values with spin–orbit coupling rest on a further run, with no atom moved. All the others leave it out. In our tests on four compounds of Pb, formation energies lay 0.12 eV per atom below measured enthalpies on average without the coupling, and 0.03 below with it.", "The hull is built from a list of measured and predicted phases of these elements, in the same method. Most of those were relaxed by a learned potential and then loosely by DFT, which in a few left the potential's cell as it was.", "In our tests the cohesive energies of 22 transition metals missed by 0.4 eV per atom on average, and a compound carries its elements' errors in proportion.", "Without spin–orbit coupling, which lowers free atoms of Tl, Pb, Bi and Po, the cohesive energy is too high.", "A label such as K1 counts that element's sites, in the structure's order.", "The formation energy is relative to bcc K, hcp Y (ferromagnetic in r²SCAN+rVV10, unlike the real metal; the moments lower that metal by about 40 meV per Y atom), rhombohedral Bi and trigonal Te.", "Our list of phases has no other structure of this formula, so none was compared.", "Without spin–orbit coupling, the gap in r²SCAN+rVV10 of a compound of Pb, Bi or Po can be far wider than the real one, as it is in PbTe and Bi₂Te₃.", "With spin–orbit coupling a gap in r²SCAN+rVV10 is usually too narrow, so it needn't be nearer the real one than the gap without."], "structure": {"cell": {"a": 7.836, "b": 4.496, "c": 8.513, "beta": 107.65}, "sites": [["K", "1a", 0, 0, 0], ["K", "1e", 0.5, 0.5, 0], ["Y", "1f", 0, 0.5, 0.5], ["Bi", "1g", 0.5, 0, 0.5], ["Te", "2m", 0.2335, 0, 0.7118], ["Te", "2n", 0.2576, 0.5, 0.286]], "relaxed_in": "r²SCAN+rVV10", "before_relaxation": {"source": "a calculated one from the Alexandria database", "space_group": "P2/m", "cell": {"a": 7.937, "b": 4.528, "c": 8.656, "beta": 107.36}, "sites": [["K", "1a", 0, 0, 0], ["K", "1e", 0.5, 0.5, 0], ["Y", "1f", 0, 0.5, 0.5], ["Bi", "1g", 0.5, 0, 0.5], ["Te", "2m", 0.2317, 0, 0.7084], ["Te", "2n", 0.2579, 0.5, 0.2894]]}}, "values": {"formation_energy_eV_per_atom": -1.194, "energy_above_hull_meV_per_atom": 4, "cohesive_energy_eV_per_atom": 3.54, "band_gap_eV": 1.93, "gap_is_direct": false, "least_direct_gap_eV": 2.0, "density_g_per_cm3": 5.15, "volume_Å3_per_atom": 35.72, "magnetic_order": "none", "formation_energy_with_spin_orbit_eV_per_atom": -1.156, "band_gap_with_spin_orbit_eV": 1.24, "least_direct_gap_with_spin_orbit_eV": 1.29, "dimensions_of_bonding": 3, "is_polar": false, "nearest_neighbours_Å": {"Y–Te": 3.1, "Bi–Te": 3.14, "K–Te": 3.47}, "neighbours": {"K1": "6 Te (4 at 3.47 and 2 at 3.48 Å) [KTe₆ octahedron, angles 80 to 100°]", "K2": "6 Te at 3.51 Å [KTe₆ octahedron, angles 80 to 100°]", "Y": "6 Te (2 at 3.10 and 4 at 3.11 Å) [YTe₆ octahedron]", "Bi": "6 Te (4 at 3.14 and 2 at 3.15 Å) [BiTe₆ octahedron, angles 87 to 93°]", "Te1": "2 Y at 3.11 Å, 1 Bi at 3.15 Å and 3 K (1 at 3.48 and 2 at 3.51 Å)", "Te2": "1 Y at 3.10 Å, 2 Bi at 3.14 Å and 3 K (2 at 3.47 and 1 at 3.51 Å)"}, "lowest_mixture_of_other_formulas": [{"formula": "KBiTe2", "space_group": "R-3m", "share_of_atoms": 0.5, "formation_energy_eV_per_atom": -0.729, "structure_is_by_analogy": true}, {"formula": "KYTe2", "space_group": "R-3m", "share_of_atoms": 0.5, "formation_energy_eV_per_atom": -1.666, "structure_is_from": "the Materials Project"}], "energy_above_that_mixture_meV_per_atom": 4}, "notes_on_the_results": {"notes": ["Through its 6 Te, Y shares edges with 2 Y and 4 Bi. Through its 6 Te, Bi shares edges with 4 Y and 2 Bi. That count leaves out K.", "No moments survive from a start with parallel spins.", "The band gap is indirect, from Γ to the zone-boundary point k = (0.5, 0, 0). The least direct gap lies at the zone-boundary point k = (0.5, 0, 0). Here k is in the reciprocal axes of the conventional cell."], "on_the_method": {"known_error": "On compounds with a large volume per atom in our tests, it missed measured formation enthalpies by 0.06 eV per atom and volumes by 1.7% on average. Its competing phases and elements may have used any of our builds. Put on one zero, their energies agreed within 0.13 meV per atom in nine of ten, but about one magnetic run in fifty ended in another state."}}, "run_times": {"relaxation_and_ground_state": ["The learned potential PET-MAD, first guess at the structure, which DFT may not use (8 atoms): 13 s on 4 vCPUs (AMD EPYC).", "r²SCAN+rVV10 single point, 2 runs (8 atoms): 11 s (24 k-points) and 30 s (32 k-points, spin-polarised) on 4 vCPUs (Intel Xeon).", "r²SCAN+rVV10 relaxation (8 atoms, 32 k-points, 6 steps): 42 s on 4 vCPUs (Intel Xeon).", "r²SCAN+rVV10 relaxation (8 atoms, 140 k-points, 4 steps): 7 s on 16 vCPUs (AMD EPYC).", "r²SCAN+rVV10 single point with band energies (8 atoms, 32 k-points, bands at 96 k-points): 8 s on 16 vCPUs (AMD EPYC).", "r²SCAN+rVV10 single point with band energies (8 atoms, 32 k-points, bands at 27 k-points): 18 s on 4 vCPUs (Intel Xeon).", "r²SCAN+rVV10+SOC single point with band energies, 2 runs (8 atoms, 24 k-points): 9 s (bands at 12 k-points) and 11 s (with a search for the band edges over many further k-points) on 16 vCPUs.", "Together these used 17 vCPU-minutes."]}}